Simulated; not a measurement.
{"formula": "Na2DyBiSe4", "space_group": "P2/m", "property": "Bader charges", "method": {"name": "r²SCAN+rVV10, with Bader's analysis of the density", "program": "our DFT code", "known_error": "In our tests on ten compounds of lanthanides with 4f in the core, our DFT code's charge on the lanthanide was 0.03 to 0.08 e higher than VASP's, and no other element's differed by more."}, "notes": ["Sites are numbered by element in the order of the structure's list, and are given only where an element's atoms differ by 0.05 e or more.", "A Bader charge is not an oxidation state: in a salt it's usually smaller, and in an alloy it also counts how the atoms share the space.", "Our own script averages the atoms' charges, and gives any maximum of the density on a bond between two like atoms of a non-metal or metalloid to those atoms.", "The values leave out spin–orbit coupling.", "The remaining notes are on the crystal's structure and ground state.", "Dy is calculated as trivalent, with its 4f electrons held in the core, so their moment and levels are left out. Its PAW file is pslibrary's, regenerated with an added f projector that was set by agreement with VASP.", "Without spin–orbit coupling, the gap in r²SCAN+rVV10 of a compound of Pb, Bi or Po can be far wider than the real one, as it is in PbTe and Bi₂Te₃.", "With spin–orbit coupling a gap in r²SCAN+rVV10 is usually too narrow, so it needn't be nearer the real one than the gap without.", "The ground state's values with spin–orbit coupling are our DFT code's without it, plus the changes that VASP finds in r²SCAN, since our DFT code can't add it with our PAW files that hold 4f electrons in the core."], "caution": "The crystal's structure or ground state is in some doubt; see the notes after the results.", "values": {"mean_charges_e": {"Na": 0.86, "Dy": 1.89, "Bi": 1.21, "Se": -1.2}, "charges_of_unlike_sites_e": {"Se1": -1.26, "Se2": -1.14}, "mean_basin_volumes_Å3": {"Na": 9.6, "Dy": 16.5, "Bi": 22.9, "Se": 36.8}}, "structure": {"cell": {"a": 7.207, "b": 4.139, "c": 7.302, "beta": 109.07}, "sites": [["Na", "1a", 0, 0, 0], ["Na", "1e", 0.5, 0.5, 0], ["Dy", "1f", 0, 0.5, 0.5], ["Bi", "1g", 0.5, 0, 0.5], ["Se", "2m", 0.2389, 0, 0.7341], ["Se", "2n", 0.2468, 0.5, 0.2607]], "relaxed_in": "r²SCAN+rVV10", "starting_structure": "a calculated one from the Alexandria database"}, "ground_state": {"method": "r²SCAN+rVV10", "program": "our DFT code", "energy_above_hull_meV_per_atom": 4, "magnetic_order_without_4f_moments": "none"}, "notes_on_the_results": {"notes": ["The remaining notes are on the crystal's structure and ground state.", "The ground state's band edges weren't searched for again with spin–orbit coupling, so its gap with that may be too wide."]}, "run_times": {"this_property": ["Our DFT code, r²SCAN+rVV10 single point with Bader charges (8 atoms, 200 k-points): 48 s on 4 vCPUs (Intel Xeon)."]}}